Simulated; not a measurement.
{"formula": "PdTcF6", "space_group": "R-3", "property": "relaxed structure and formation energy", "method": {"name": "r²SCAN", "program": "dft", "known_error": "On oxides and halides in our tests, it missed measured formation enthalpies by 0.07 eV per atom and volumes by 1% on average. Its competing phases and elements may have used any of our builds. Put on one zero, their energies agreed within 0.13 meV per atom in nine of ten, but about one magnetic run in fifty ended in another state."}, "notes": ["A learned potential took the relaxation's first steps, and DFT finished it. No distortion of lower symmetry was looked for, except any that an order of spins or orbitals brings, so the crystal may be unstable against one.", "The hull is built from a list of measured and predicted phases of these elements, in the same method. Most of those were relaxed by a learned potential and then loosely by DFT, which in a few left the potential's cell as it was.", "In our tests the cohesive energies of 22 transition metals missed by 0.4 eV per atom on average, and a compound carries its elements' errors in proportion.", "The density takes Tc's mass number as 98.", "The formation energy is relative to fcc Pd (ferromagnetic in r²SCAN, unlike the real metal; the moments lower that metal by about 10 meV per Pd atom), hcp Tc and F₂ molecules.", "Our list of phases has no other structure of this formula, so none was compared.", "Technetium has no stable isotope, so this crystal is radioactive.", "r²SCAN can choose the wrong magnetic order, or give one to a crystal that really has none."], "caution": "Some of these results are doubtful; see the notes after them.", "values": {"formation_energy_eV_per_atom": -2.088, "energy_above_hull_meV_per_atom": 0, "cohesive_energy_eV_per_atom": 4.04, "band_gap_eV": 1.68, "gap_is_direct": false, "least_direct_gap_eV": 1.71, "density_g_per_cm3": 4.93, "volume_Å3_per_atom": 13.41, "magnetic_order": "ferrimagnetic", "kind_of_order_is_decided_in_this_method": true, "net_moment_μB_per_formula_unit": 1.0, "dimensions_of_bonding": 3, "is_polar": false, "nearest_neighbours_Å": {"Tc–F": 1.94, "Pd–F": 2.17}, "neighbours": {"Pd": "6 F at 2.17 Å [PdF₆ octahedron]", "Tc": "6 F at 1.94 Å [TcF₆ octahedron]", "F": "1 Tc at 1.94 Å and 1 Pd at 2.17 Å (Tc–F–Pd 134°)"}, "shortest_distances_of_other_pairs_Å": {"Pd–Tc": 3.79}, "lowest_mixture_of_other_formulas": [{"formula": "TcF4", "space_group": "Fdd2", "share_of_atoms": 0.625, "formation_energy_eV_per_atom": -2.376, "structure_is_from": "our own calculations"}, {"formula": "PdF2", "space_group": "Pa-3", "share_of_atoms": 0.375, "formation_energy_eV_per_atom": -1.412, "structure_is_from": "the Materials Project"}], "energy_above_that_mixture_meV_per_atom": -73}, "structure": {"cell": {"a": 5.091, "c": 14.336}, "sites": [["Pd", "3a", 0, 0, 0], ["Tc", "3b", 0, 0, 0.5], ["F", "18f", -0.0226, 0.3356, 0.9118]], "relaxed_in": "r²SCAN", "before_relaxation": {"source": "a calculated one from the Open Quantum Materials Database", "space_group": "R-3", "cell": {"a": 4.846, "c": 13.87}, "sites": [["Pd", "3a", 0, 0, 0], ["Tc", "3b", 0, 0, 0.5], ["F", "18f", 0.0107, 0.3706, 0.9133]]}}, "notes_on_the_results": {"notes": ["Through its 6 F, Pd shares corners with 6 Tc. Through its 6 F, Tc shares corners with 6 Pd.", "The PdF₂ in the mixture lies 2 meV per atom below its usual form, which is in space group P4_2/mnm (COD 2310524).", "The relaxed crystal is itself among the listed phases, one from OQMD.", "The band gap is indirect, from Γ to the zone-boundary point k = (0, 0.5, 1). Both edges of the gap belong to the majority spin. The least direct gap within one spin lies at the zone-boundary point k = (0, 0.5, 1). Here k is in the reciprocal axes of the conventional cell.", "Without a U, the gap in r²SCAN of a compound with moments on an open d shell can be several times too narrow."]}, "run_times": {"relaxation_and_ground_state": ["The learned potential PET-MAD, first guess at the structure, which DFT may not use (8 atoms): 15 s on 4 vCPUs (AMD EPYC).", "r²SCAN single point, 8 runs: from 7 s (8 atoms, 196 k-points, light settings) to 21 s (16 atoms, 98 k-points, spin-polarised, light settings) on 4 vCPUs (Intel Xeon), summing to 1.9 min.", "r²SCAN single point, 6 runs (spin-polarised): from 7 s (8 atoms, 8×8×8 k-mesh) to 28 s (32 atoms, 50 k-points, light settings) on 16 vCPUs, summing to 98 s.", "r²SCAN relaxation (8 atoms, 200 k-points, spin-polarised, 7 steps): 14 s on 16 vCPUs (Intel Xeon).", "r²SCAN relaxation (8 atoms, 98 k-points, spin-polarised, 7 steps): 16 s on 4 vCPUs (Intel Xeon).", "r²SCAN single point with band energies (8 atoms, 432 k-points, bands at 91 k-points, spin-polarised): 17 s on 16 vCPUs (Intel Xeon).", "r²SCAN single point with band energies (8 atoms, 432 k-points, bands at 10 k-points, spin-polarised): 22 s on 4 vCPUs (Intel Xeon).", "Together these used 45 vCPU-minutes."]}}